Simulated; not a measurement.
{"formula": "LiBa4Ga5Se12", "space_group": "P-42_1c", "property": "a calculation that gave no result", "of": "a U for most anions' p and metals' d shells, and the gap", "method": {"name": "ACBN0, starting from the crystal as relaxed in r²SCAN+rVV10", "program": "Octopus 16.4", "in_general": "ACBN0 gives most anions' p shells and most metals' filled or filling d shells a U, from their Hartree–Fock energy, self-consistently in PBEsol without spin–orbit coupling. Its orbitals aren't orthogonalised, which can change gaps by 1 eV. A magnet starts from its ground state's order, and its orbitals' states aren't searched. On 67 crystals, four magnetic, our tests missed measured gaps by 0.5 eV on average, and by up to 2.4. Our own scripts read the gaps from them."}, "notes": ["Its times may leave out other runs that it had begun."], "structure": {"cell": {"a": 13.612, "c": 6.525}, "sites": [["Li", "2a", 0, 0, 0], ["Ba", "8e", 0.0209, 0.3062, 0.0498], ["Ga", "2b", 0, 0, 0.5], ["Ga", "8e", 0.1431, 0.7557, 0.5527], ["Se", "8e", 0.0136, 0.6418, 0.5485], ["Se", "8e", 0.095, 0.9032, 0.7355], ["Se", "8e", 0.197, 0.7938, 0.2099]], "relaxed_in": "r²SCAN+rVV10", "starting_structure": "a measured one from the Crystallography Open Database"}, "notes_on_the_results": {"notes": ["The calculation was stopped at our limit on time or memory, which doesn't show that ACBN0 fails here."]}, "run_times": {"this_calculation": ["Octopus, PBEsol ACBN0 self-consistent DFT+U ground state, unfinished (44 atoms, 2×2×2 k-mesh, 38×80×80 real-space grid): 9.8 h on 60 vCPUs (Intel Xeon)."]}}